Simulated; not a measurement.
{"formula": "BeGeAs2", "space_group": "I-42d", "property": "point defect", "of": {"defect": "interstitial Ge"}, "method": {"name": "r²SCAN supercell at one k-point, searched from several starting structures in PBEsol, corrected for its size, and set against HSE06's band edges", "program": "VASP 6.6.1, with our DFT code for the band edges and the permittivity, and pydefect 0.10.1 for the correction", "known_error": "This sort of defect wasn't checked systematically, but donors' levels deeper than 0.1 eV were 0.4 eV from measured ones on average, and anion vacancies' 0.6 eV; formation energies were 0.5 eV off for Schottky and Frenkel pairs, nearly all in halides, and a like calculation of neutral oxygen vacancies was 0.8 eV off."}, "notes": ["Charges from +4 to −2 were calculated, in a supercell of 48 atoms whose images lie 10.1 Å apart. There, at one mean-value k-point, away from Γ, VASP relaxed 49 defect structures with PBEsol, and then, with r²SCAN, the best at each charge that the defect held. A relaxation stops, often at its first step in the second functional, once it is predicted to gain under 4 meV more in the first or 8 meV in the second, and that gain is counted. One that runs out of steps may have up to 50 meV left. The size correction (after Kumagai and Oba) uses a static permittivity of 12.1 to 12.3 by axis."], "values": {"host_band_gap_eV": 1.3, "stable_charges": [2, 0, -1, -2], "transition_levels": [{"charges": "+2/0", "above_valence_band_eV": 0.62, "below_conduction_band_eV": 0.68}, {"charges": "0/-1", "above_valence_band_eV": 1.24, "below_conduction_band_eV": 0.06}, {"charges": "-1/-2", "above_valence_band_eV": 1.27, "below_conduction_band_eV": 0.02}], "formation_energy_with_fermi_level_at_valence_band_top_eV": {"+4": 4.05, "+3": 3.62, "+2": 3.05, "+1": 3.91, "0": 4.29, "-1": 5.53, "-2": 6.8}, "formation_energy_with_fermi_level_in_mid_gap_eV": 4.29, "growth_for_these_energies": {"favours_the_defect": "most", "chemical_potentials_from_elements_at_0_K_eV": {"Ge": 0.0}, "in_equilibrium_with": ["elemental Ge"]}, "opposite_growth": {"chemical_potentials_from_elements_at_0_K_eV": {"Ge": -0.26}, "in_equilibrium_with": ["solid BeAs₂ (structure by analogy)"], "adds_to_formation_energy_eV": 0.26}, "unpaired_electrons": {"+2": 0, "0": 0, "-1": 1, "-2": 0}, "capture_of_a_carrier": {"charge_before": 1, "captures": "hole", "zero_phonon_line_eV": 0.87, "relaxation_energy_eV": 0.07, "mean_phonon_energy_meV": null, "huang_rhys_factor": null, "classical_barrier_to_nonradiative_capture_eV": null, "emission_peak_if_radiative_eV": 0.8, "emission_width_at_300_K_eV": 0.14}}, "structure": {"cell": {"a": 5.4, "c": 10.849}, "sites": [["Be", "4a", 0, 0, 0], ["Ge", "4b", 0, 0, 0.5], ["As", "8d", 0.2217, 0.25, 0.125]], "relaxed_in": "r²SCAN", "starting_structure": "a calculated one from the Materials Project"}, "ground_state": {"method": "r²SCAN", "program": "our DFT code", "energy_above_hull_meV_per_atom": 0, "magnetic_order": "none"}, "notes_on_the_results": {"notes": ["Aligned by the mean electrostatic potential, HSE06's valence-band top lies 0.19 eV below r²SCAN's, and its conduction-band bottom 0.18 eV above r²SCAN's, whose gap is 0.92 eV with the supercell's settings. Unless it is said below, a deep level stays put while those edges move, so its depth changes by that edge's shift.", "The level (+2/0) takes more than one electron at once (negative U), and there the charge +1 lies 0.24 eV higher.", "At a charge of +2, it has 2 Be at 2.38 Å, 5 As at 2.56 to 2.81 Å and 2 Ge at 2.63 Å. At a charge of 0, it has 1 Ge at 2.30 Å, 2 Be at 2.41 to 2.72 Å and 2 As at 2.41 to 2.71 Å. At a charge of −1, with one unpaired electron and 35% of the atoms' spin on one Ge, it has 2 Be at 2.17 to 2.50 Å, 1 As at 2.33 Å and 1 Ge at 2.37 Å, and one As atom has moved 1.7 Å away from it. At a charge of −2, it has 2 Be at 2.17 to 2.40 Å, 1 Ge at 2.35 Å and 1 As at 2.35 Å, and one As atom has moved 1.6 Å away from it.", "At a charge of +1 the defect can capture a hole from the valence-band top, which frees 0.87 eV. The atoms then move, and give 0.07 eV to phonons, so the emission peaks at 0.80 eV. They relax too little within the cell for the phonons' energy to be told from noise, but by a classical estimate the band is 0.14 eV wide at half its height at 300 K. As it came, that energy is 29 meV, for a Huang–Rhys factor of 2.2, which is only for information. The two states' parabolas cross 2.4 eV up, which is the classical barrier to capture without light. Any error in HSE06's gap passes into these energies. This capture is at the level (+2/+1), 0.87 eV above the valence-band top and 0.43 eV below the conduction-band bottom. That isn't among the levels above, since the state at a charge of +1 misses being stable by 0.24 eV where it comes nearest. In that state, with one unpaired electron and 32% of the atoms' spin on four Ge and one As, it has 2 Be at 2.36 Å, 5 As at 2.50 to 2.79 Å and 2 Ge at 2.64 to 2.67 Å. The atoms' path between the two charges isn't known, so the phonons' energy, the Huang–Rhys factor and the barrier can't be trusted. With so little relaxation the barrier can't be told from noise either. In our tests in GaN, this method's emission peaks were 0.15 to 0.9 eV too low.", "That near the conduction-band bottom, and at so high a charge, (−1/−2) may not lie in the gap at all, given the error of the correction for the cell's size. At charges of +4, +2, 0 and −2, 16 of the structures began with this Ge exchanged with a nearby Be, or in a further void, between cations. Low-lying results were relaxed at neighbouring charges too. The promising ones were relaxed with r²SCAN too, and were to count only where they lay over 0.05 eV below the best other structure. In VASP's runs with r²SCAN, those led to a lower structure than the rest of the search did, by 0.08 eV at +4. At +4 this Ge has taken the place of one Be, and lies 0.09 Å from that site. So the defect is there really Ge on Be's site, with an interstitial Be 2.97 Å away. At +4 that Be has 1 Be at 2.04 Å, 2 As at 2.31 Å and 2 Ge at 2.53 to 2.56 Å. No barrier between the forms was calculated, so a higher one may persist, with other levels. Not every stable charge has that form, and a level between two forms holds only in equilibrium, since the atoms have to change places. At +4 two structures with this Ge on Be's site are about equally low, so which of them the defect takes is uncertain. Once this Ge has the site of one Be, and that atom lies about 4.2 Å away or more, the two are taken as separate defects, and aren't counted here. Those may together cost less.", "Where this defect's charge is +4, +3 or −2, an atom has left its site, or a carrier lies some way off, so the defect has no clear centre. The size correction's point charge is then put at whichever of several places, among the defect's parts, makes the correction largest. One point charge describes so extended a defect only roughly, so those energies and their levels are less sure.", "The size correction reaches 3.1 eV, so the energy at a charge of +4 and +3 is less sure. The level (0/−1) lies inside r²SCAN's own conduction band, and would leave the gap if it moved with that edge to HSE06's. The level (−1/−2) lies inside r²SCAN's own conduction band, and would leave the gap if it moved with that edge to HSE06's. The charge −1 is stable by only 0.02 eV, which is within this method's error, so it may not be stable at all. Each charge's spin was chosen in PBEsol, at a k-point that splits degenerate levels, so a higher one may be the true one. Only its likeliest places were calculated, so a lower one may have been missed. Only the nearest neighbours are listed, so longer bonds may be left out.", "The remaining notes are on the crystal's structure and ground state.", "At its size, the gap in r²SCAN is typically 20 to 40% too narrow, by our tests, and can be under half the real one."]}, "run_times": {"this_property": ["Our DFT code, r²SCAN single point (8 atoms, 75 k-points): 8 s on 4 vCPUs (AMD EPYC).", "Our DFT code, HSE06 single point with band energies (8 atoms, 5×5×5 k-mesh, bands at 4 k-points): 63 s on 16 vCPUs (AMD EPYC).", "Our DFT code, r²SCAN single point with band energies (8 atoms, 147 k-points, bands at 4 k-points): 8 s on 4 vCPUs (AMD EPYC).", "Our DFT code, r²SCAN DFPT Γ-point phonons, permittivity and Born charges with their ground state (8 atoms, 147 k-points, 8×8×8 k-mesh for the density and further k-points of its own for the field's response): 3.5 min on 4 vCPUs (Intel Xeon 6975P-C).", "pydefect, finite-size charge corrections, 45 runs: 2 to 4 s each on 4 vCPUs, summing to 1.8 min.", "Its runs, timed or not, include those on the perfect crystal, and any on an element, but not those behind its hull of competing phases."]}}